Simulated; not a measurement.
{"material": "amorphous Si₇₃B₂₇ oxide", "nominal_atomic_percent": {"B": 9.42, "O": 65.1, "Si": 25.48}, "how_its_cells_were_made": "The learned potential PET-MAD-S 1.6 cooled 6 melts of about 102 atoms (starting temperature 4200 to 4500 K) at 120 K/ps, with its pressure corrected to DFT's, to 45% of their starting temperature, and then to 300 K in a few ps. VASP, in r²SCAN+rVV10 without spin, then relaxed each glass's atoms and volume at 0 K. Springs kept the hot anions from pairing. So fast a quench leaves more disorder than a real glass has, and the composition may really crystallise or unmix.", "cell": "Number 1 of 6. One cell's values scatter about the glass's.", "atoms_in_the_cell": {"B": 10, "O": 67, "Si": 26}, "structure": {"method": "A learned potential's quench, last relaxed in r²SCAN+rVV10 by our DFT code.", "cubic_cell_side_angstrom": 11.359, "positions_angstrom": {"B": [[8.07, 11.31, 3.78], [0.36, 1.22, 7.48], [10.63, 11.04, 3.39], [0.72, 2.68, 0.9], [9.96, 8.78, 5.42], [6.07, 9.48, 3.82], [5.95, 8.87, 8.31], [10.4, 4.53, 9.54], [7.69, 0.24, 10.47], [0.77, 5.65, 5.16]], "O": [[0.32, 6.28, 6.3], [6.13, 6.18, 5.05], [9.81, 7.92, 4.37], [2.39, 0.59, 10.54], [11.26, 0.03, 4.55], [2.97, 2.42, 5.59], [4.21, 4.5, 1.14], [4.37, 4.52, 5.56], [2.72, 9.85, 2.52], [7.09, 3.03, 9.41], [5.16, 8.05, 9.06], [0.87, 0.07, 6.95], [6.47, 8.22, 3.48], [0.71, 1.55, 8.76], [9.78, 4.55, 6.62], [7.27, 11.3, 9.2], [4.76, 0.47, 9.72], [11.2, 9.19, 5.88], [2.7, 4.18, 7.62], [7.98, 1.26, 4.19], [8.85, 4.54, 1.83], [9.41, 7.12, 7.46], [6.95, 10.53, 3.78], [6.77, 2.95, 2.59], [0.22, 5.94, 3.95], [6.99, 1.15, 11.22], [2.44, 6.34, 0.99], [6.75, 3.98, 0.35], [6.29, 4.25, 7.27], [0.27, 1.8, 11.32], [5.49, 10.1, 7.87], [5.42, 1.73, 4.62], [11.33, 10.8, 10.13], [4.76, 9.69, 4.21], [3.73, 2.97, 3.09], [9.95, 3.38, 8.95], [2.01, 2.97, 1.12], [10.27, 4.74, 10.87], [4.42, 5.43, 9.23], [5.9, 1.51, 7.58], [9.52, 9.53, 8.68], [8.83, 11.01, 10.89], [7.0, 3.73, 4.95], [1.78, 4.74, 5.2], [8.85, 9.21, 6.11], [7.2, 8.42, 8.02], [9.28, 10.86, 3.31], [2.81, 7.33, 9.94], [11.12, 3.36, 1.59], [0.07, 10.74, 2.31], [9.92, 8.7, 11.1], [4.87, 6.82, 0.11], [2.01, 4.85, 10.13], [2.23, 10.04, 5.17], [0.35, 6.82, 10.84], [10.48, 7.2, 1.85], [10.94, 5.51, 8.75], [4.42, 6.64, 2.8], [3.64, 2.84, 9.63], [10.87, 2.05, 6.8], [0.96, 8.88, 0.79], [0.8, 8.44, 3.38], [8.29, 2.44, 7.15], [6.72, 5.69, 2.52], [8.95, 2.63, 0.07], [4.26, 1.89, 0.61], [3.29, 0.55, 3.8]], "Si": [[2.93, 3.98, 6.04], [3.57, 3.07, 1.5], [6.81, 2.37, 4.1], [8.74, 8.6, 7.61], [10.44, 5.9, 7.26], [11.07, 7.88, 0.49], [1.87, 6.33, 10.81], [4.39, 6.93, 9.9], [1.17, 9.53, 2.24], [10.98, 7.33, 3.39], [5.92, 6.69, 3.5], [0.74, 10.51, 5.63], [0.83, 0.8, 10.18], [9.81, 3.81, 0.76], [6.87, 2.82, 7.83], [9.9, 10.02, 10.17], [3.76, 1.46, 10.48], [5.96, 4.7, 5.73], [3.85, 1.93, 4.31], [3.29, 10.32, 3.97], [9.75, 3.1, 7.35], [4.02, 6.1, 1.31], [7.25, 4.33, 1.87], [7.4, 2.7, 10.95], [5.81, 0.19, 8.54], [3.21, 4.32, 9.15]]}}, "density": {"method": "The volume that VASP's r²SCAN+rVV10 gave after the learned potential's quench.", "known_error": "It was 4% from the measured density (root mean square) in 45 oxide glasses and dense films.", "g_per_cm3": 2.16}, "thermal_conductivity": {"method": "Calculated by the harmonic theory of Allen and Feldman, in r²SCAN+rVV10 without spin, by our plane-wave PAW DFT code. That relaxed the cell's atoms again at its volume, to 0.003 eV/Å, and found its force constants by perturbation theory, at 500 eV and Γ. They were interpolated to 4×4×4 wavevectors, with the long-ranged forces of the Born charges. A mode's diffusivity sums its couplings to the others by the heat flux, and we gave that sum's delta function a Gaussian's standard deviation of 1.6 meV, which is four spacings of the lower half of the modes. The modes have Bose–Einstein statistics, and the structure is frozen at every temperature. Anharmonicity, the long free paths of sound waves, any electrons' heat and a film's interfaces are left out.", "known_error": "It usually reads low, and it failed its check on films. For about 55 bulk oxide glasses at room temperature, it gave a median 0.8 of the measured value, and 0.65 to 1.1 for eight in ten. About a quarter of those were measured as diffusivities, which we multiplied by our own heat capacities. For 19 oxide and nitride films the median was 0.8 too, but that range was 0.5 to 1.6, and it predicted the changes between one laboratory's films no better than assuming none. In–Zn and In–Ga–Zn oxides read 0.45 to 0.75, and no oxide of Hf or Zr could be checked. Other temperatures are nearly unchecked, and the cold values can be much lower still, as Si₃N₄'s was at 100 K.", "at_300_k_w_per_m_k": 0.761, "along_x_y_and_z_at_300_k_w_per_m_k": [0.793, 0.752, 0.738], "by_temperature_w_per_m_k": {"100 K": 0.386, "150 K": 0.526, "200 K": 0.626, "250 K": 0.702, "300 K": 0.761, "400 K": 0.847, "500 K": 0.905, "600 K": 0.944}}, "dielectric_response": {"method": "Perturbation theory in r²SCAN+rVV10 by our DFT code, on a shifted 2×2×2 mesh, with the ions' part from the harmonic modes at Γ. One soft mode can dominate that part in a cell.", "known_error": "These weren't themselves checked against measurements. In 356 oxide cells both constants were a median 2% above those of a method in VASP, whose static constant erred by about 25% against measured oxides. That one was 1.6 to 1.8 times too high for five of nine films with much La or Zr, and only 0.4 to 0.6 of the four highest measured constants, those of Nb₂O₅, SrTa₂O₆, LaLuO₃ and a bismuth borate.", "electronic_dielectric_constant": 2.15, "static_dielectric_constant": 3.69, "mean_born_charges_e": {"B": 2.28, "O": -1.58, "Si": 3.19}}, "run_times": ["r²SCAN+rVV10 relaxation, perturbation theory with a field and Allen–Feldman sums in our DFT code (103 atoms): 415 s on 16 vCPUs (AMD EPYC)."]}